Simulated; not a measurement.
{"film": "amorphous In–Ga oxide (In:Ga = 1:2)", "defect": "one added H", "method": "Plane-wave PAW DFT in VASP 6.6.1, with the potentials In_d, Ga_d_GW, Zn, O and H, at 450 eV, in a periodic amorphous cell of about 72 metal atoms, made self-consistent at the one k-point (¼, ¼, ¼). Each run begins with a rough one in PBEsol, which in a charged cell gives a BRMIX warning, as it starts from neutral atoms. Every run is a single point at a structure that r²SCAN relaxed in our DFT code, in a cell that a learned potential had quenched. A defect's structure is a minimum from a search about one site. It needn't be the lowest there, nor its charge the stable one. The cell has one defect for about 100 O, and a uniform background cancels any charge. Its O are matched to the perfect film's by the least movement, which also names any vacant site, and a distance from the defect is from the nearest of that site and its H. r²SCAN and LAK are meta-GGAs, and HSE06 is a screened hybrid. A quadrupole coupling, as NMR sees it, is C_Q = eQV_zz/h, where V_zz is the largest principal value in size of the electric field gradient at the nucleus, with the atoms at rest and no spin. η is that tensor's asymmetry, from 0 to 1, and near 1 the sign of C_Q means little. Q is 2.85783 for ²H, −25.58 for ¹⁷O, 772 for ¹¹⁵In, 107 for ⁷¹Ga and 122 for ⁶⁷Zn, in mb (Pyykkö, Mol. Phys. 116, 1328, 2018), the last good to 8%. The cores are frozen, so their polarisation is left out. The atoms described are any H, any hydroxyl's O, the nearest metal to any H on metal and, where electrons are trapped, the nearby metal or pair of metals whose spheres gain most s electrons in r²SCAN. Beside an H, those must also match the metals that hold the electrons in our DFT code. If that leaves no O or no metal, the most changed one is added, which is that within 4 Å whose 1s level the defect moves most, up or down. In, Ga and Zn count as bonded to O within 2.65, 2.35 and 2.5 Å, and to H within 2.45, 2.2 and 2.25, and H to O within 1.3.", "film's_making": "The film is modelled by 8 cubic, periodic and stoichiometric cells of 180 atoms, with no surface and no hydrogen of their own. A learned potential cooled each from a melt, at 10 K/ps from 1,900 to 700 K, at no pressure. r²SCAN relaxed the cells to zero pressure, though a cube keeps a shear stress of about 1 GPa, and aged them: it put a vacancy (neutral, and +2) or a proton at each O, or a hydride beside each metal atom, relaxed, undid that and relaxed again, and kept any form that was over 0.04 eV lower with no O–O or metal–metal bond. A wider search can still find lower ones. A sputtered or ALD film isn't made so, and its structure may differ.", "known_errors": "Against PySCF's r²SCAN with all electrons in 11 small molecules, the gradients at In, Ga and Zn were on average 10 to 12% too small with the usual potentials, and 2 to 4% with semicore ones, which free the next s and p shells. With either they were about 4% too small at O, and 3% too large at H. In four cells of amorphous InGaZnO₄, semicore potentials raised In's by 10%, Ga's by 9% and Zn's by 4%. No value here is corrected for that. In five defects' cells with the usual potentials, a cutoff of 600 eV or four k-points moved an element's in r²SCAN by under 1% on average. No larger cell was tried, and no second code has repeated a film.", "lab_check": "Against seven measured couplings of Zn, Ga and O in crystalline oxides and hydroxides, r²SCAN's median miss was 20%, which misses our bar of 15%, LAK's 20% and HSE06's 18%. r²SCAN's were 20 to 26% too small at three Ga, 43% at the one Zn, and up to 17% too large at three O. With semicore potentials, which we tried afterwards, its median miss was 18%. We found none at In or H, or in a film.", "series": "Quadrupole couplings: added H atoms in amorphous In–Ga oxide (In:Ga = 1:2)", "cell": {"name": "cell 1, site 165", "atoms_with_no_defect": "In24 Ga48 O108", "side_Å": 13.02, "film's_density_g/cm³": 5.82}, "charge": "+1", "hydrogen_is": "a hydroxyl", "atoms_within_4_Å_of_the_defect_or_described_below,_by_their_numbers_in_this_cell,_xyz_in_Å": "H 180: 0.00 0.00 0.00; O 141: -0.40 -0.90 -0.11; O 91: 0.75 1.40 0.10; Ga 34: 0.45 -2.11 1.07; Ga 42: 1.66 0.86 1.61; O 102: 0.87 -0.65 2.37; In 17: -2.59 -0.50 -0.06; O 84: -2.30 1.56 0.37; In 21: 1.60 1.57 -1.91; In 20: -0.77 2.97 0.09; O 106: -1.97 -1.03 -2.23; Ga 57: -0.30 -1.07 -2.95; O 73: 2.21 -2.30 0.25; O 165: -2.38 -0.45 2.13; O 93: 2.95 -0.02 -1.57; O 101: 1.01 -2.24 -2.43; O 155: 0.46 0.55 -3.38; Ga 41: 2.57 -1.79 -1.54; Ga 59: -2.26 1.41 2.39; O 146: -0.03 3.06 -1.94; O 139: -0.18 -3.68 -0.04; O 77: 3.46 0.48 1.42; O 129: -2.71 -2.63 -0.10; O 160: 1.61 2.34 2.70; O 156: -0.56 -3.13 2.37; O 76: -1.14 3.00 2.33", "nuclei": [{"nucleus": "²H of atom 180", "is": "a hydroxyl's H", "neighbours_(and_how_many_O_each_metal_has)": "nearest O at 0.995 and 1.59 Å; its O has Ga at 1.89 Å (5 O), In at 2.22 Å (6 O)", "C_Q_MHz": {"r²SCAN": 0.198, "LAK": 0.195, "HSE06": 0.198}, "η": {"r²SCAN": 0.1, "LAK": 0.1, "HSE06": 0.1}}, {"nucleus": "¹⁷O of atom 141", "is": "a hydroxyl's O", "neighbours_(and_how_many_O_each_metal_has)": "Ga at 1.89 Å (5 O), In at 2.22 Å (6 O); H at 0.995 Å", "from_the_defect_Å": 0.99, "in_the_perfect_film": "Ga at 1.85 Å (4 O), Ga at 1.89 Å (5 O), In at 2.28 Å (6 O)", "moved_from_there_Å": 0.24, "in_the_perfect_film_in_r²SCAN": {"C_Q_MHz": 4.37, "η": 0.67}, "C_Q_MHz": {"r²SCAN": 4.71, "LAK": -4.64, "HSE06": 4.86}, "η": {"r²SCAN": 0.89, "LAK": 1.0, "HSE06": 0.85}}, {"nucleus": "¹¹⁵In of atom 20", "is": "the most changed metal within 4 Å", "neighbours": "O at 2.10, 2.14, 2.16, 2.18, 2.19 and 2.27 Å; nearest metal Ga at 3.10 Å", "from_the_defect_Å": 3.06, "in_the_perfect_film": "O at 2.08, 2.17, 2.18, 2.25, 2.27 and 2.36 Å; nearest metal Ga at 3.17 Å", "moved_from_there_Å": 0.09, "in_the_perfect_film_in_r²SCAN": {"C_Q_MHz": -222, "η": 0.92}, "C_Q_MHz": {"r²SCAN": -145, "LAK": -143, "HSE06": -154}, "η": {"r²SCAN": 0.97, "LAK": 0.97, "HSE06": 0.95}}], "other_atoms_within_4_Å": {"columns": "the atom (and its neighbours), its distance from the defect in Å, C_Q in MHz in the perfect film in r²SCAN, the same here in r²SCAN, LAK and HSE06, and η here in r²SCAN", "rows": ["O 91 (In2Ga, was In2Ga2) 1.59 -2.68 -3.55 -3.40 -3.68 0.95", "Ga 34 (5 O) 2.41 9.8 9.7 9.7 10.0 0.59", "Ga 42 (4 O) 2.46 -13.6 8.0 8.0 8.2 0.57", "O 102 (InGa2) 2.60 6.17 6.13 5.69 6.36 0.09", "In 17 (6 O) 2.63 156 209 206 220 0.41", "O 84 (In2Ga2) 2.80 1.72 -1.13 -0.93 -1.30 0.53", "In 21 (6 O) 2.95 169 -134 -133 -141 0.84", "O 106 (In2Ga2) 3.15 -1.61 -2.98 -2.87 -3.06 0.83", "Ga 57 (4 O) 3.15 19.8 20.8 20.9 21.5 0.58", "O 73 (Ga3) 3.20 6.45 6.28 5.96 6.48 0.30", "O 165 (InGa2) 3.22 4.37 4.14 3.90 4.32 0.77", "O 93 (InGa2) 3.34 4.56 4.93 4.52 5.18 0.40", "O 101 (Ga3) 3.45 3.61 4.55 4.23 4.76 0.41", "O 155 (InGa2) 3.46 5.75 5.38 5.04 5.59 0.20", "Ga 41 (4 O) 3.49 15.7 14.3 14.3 14.5 0.60", "Ga 59 (5 O) 3.58 23.8 24.6 24.7 25.2 0.09", "O 146 (In3Ga) 3.63 -2.81 2.74 2.61 2.82 0.65", "O 139 (Ga3) 3.68 5.20 5.42 5.12 5.57 0.84", "O 77 (InGa2) 3.77 6.53 6.52 6.11 6.73 0.24", "O 129 (InGa3) 3.77 -1.60 -2.09 -2.02 -2.13 0.64", "O 160 (Ga3) 3.92 4.34 4.43 4.17 4.60 0.80", "O 156 (Ga3) 3.96 6.46 6.39 6.01 6.61 0.26", "O 76 (InGa3) 3.96 4.83 4.87 4.72 4.93 0.07"]}, "run_times": ["r²SCAN ground state, with core levels and field gradients, in VASP, 2 runs (180 to 181 atoms): 533 to 598 s each on 16 vCPUs (AMD EPYC).", "LAK ground state, with core levels and field gradients, in VASP (181 atoms): 545 s on 16 vCPUs (AMD EPYC).", "HSE06 ground state, with core levels and field gradients, in VASP (181 atoms): 4,492 s on 16 vCPUs (AMD EPYC)."]}